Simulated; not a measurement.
{"molecule": "GeMe(OMe)2", "what": "The cross section and rate for the ionisation of dimethoxo(methyl)germanium by electrons, with its polarisability, in the gas", "formula": "C3H9GeO2", "ligands": {"Me": "methyl", "OMe": "methoxo"}, "about": "Each species is calculated as one molecule in vacuum, in its lowest form found. Molecules are chosen to fill series, and some have never been made.", "series": ["The ions of MMe(OMe)2, in the gas", "The ions of Ge(OMe)2X, in the gas", "The ions of GeMeX2, in the gas", "The ions of GeMeₙ(OMe)2, in the gas", "The ions of GeMe₃₋ₙ(OMe)ₙ, in the gas", "The ions of GeMe(OMe)ₙ, in the gas"], "method": {"structure": "The lowest form found of the neutral, a doublet, from starts that the learned potential OrbMol-v2 proposed. It was relaxed in ωB97X-D3(BJ), in PySCF.", "cross_section": "The binary-encounter-Bethe (BEB) model of Kim and Rudd (Phys. Rev. A 50, 3954), a formula with no fitted constant, on the binding and kinetic energies of Hartree–Fock orbitals from PySCF 2.15.1. Those are in def2-TZVP. The level with the largest share (96%) of the orbital that ωB97X-D3(BJ)'s ion lacks is moved to ωB97M-V's vertical ionisation energy, as is any that lies above that, and the others keep Hartree–Fock's energies, which are often too deep. The rates depend strongly on those levels, so they're rougher than the peak. It's the total over all the ions that a collision gives, but leaves out excitation followed by autoionisation. Orbitals of like energies are listed together. Atoms beyond Ne have that basis uncontracted, and SBKJC core potentials, after Huo and Kim (Chem. Phys. Lett. 319, 576). Ionisation from those cores is left out.", "on_G₀W₀'s_levels": "The same sum, on ωB97X-D3(BJ)'s orbitals in that basis, with their binding energies from PySCF's G₀W₀ (density-fitted, by analytic continuation), and with no level moved. Each estimates a band of the photoelectron spectrum, without spin–orbit coupling, though beyond about 20 eV a real band often breaks up into satellites. Levels that DFT puts deeper than 40 eV only keep DFT's energies, and are marked so. A level's make-up is Löwdin's, in the free atoms' orbitals. Each spin has levels of its own, which only roughly stand for the ion's multiplets.", "dipole_and_polarisability": "ωB97M-V without its VV10 term, in PySCF, with all electrons in x2c-TZVPPall and diffuse functions. The polarisability is the electronic part alone, from the dipole in small static fields."}, "checks_against_measurements": ["On 13 measured peak cross sections of main-group molecules (etchants, CO2 and halides of Si, Ga, Ge and Sn), BEB on Hartree–Fock's levels is off by a mean of 1.54 Å² (20.6%), and it misses the limits that were set beforehand (20% in values, 50% in their differences, and 85% of those with the right sign). Its mean signed error is -9.8%, and its largest is 3.71 Å². Its differences between related molecules are 38% off, and 10 of the 11 that are clearly not zero have the right sign. On those 13, BEB on G₀W₀'s levels is off by 22.7%, and misses the limits too. On 7 more (alcohols, oxides of nitrogen and C2H2), which are too few to judge, the two are off by 12.5% and 20.6%, or 16.1% and 19.5% with a rough value for SiMe4.", "The rates, and the cross sections away from the peak, aren't checked.", "On 240 measured photoelectron bands up to 20 eV, of 50 small closed-shell molecules with no metal (matched in order), G₀W₀ is off by a mean of 0.24 eV (1.6%) and at most 1.0 eV, which passes the limit of 3% that was set beforehand. On 58 measured first bands of closed shells, many with heavy atoms, G₀W₀ is off by a mean of 0.15 eV (1.3%) and at most 0.5 eV, which passes the limit of 3% that was set beforehand. Radicals' aren't checked.", "On 16 measured polarisabilities (of hydrides, halides, three metallocenes and OsO4), ωB97M-V is off by a mean of 0.31 Å³ (3.6%), which passes the limit of 6% that was set beforehand, as do its trends. It had no case like this one, so this counts as unchecked."], "vertical_ionisation_energy_eV": {"ωB97M-V": 7.86, "PBE0-D3(BJ)": 7.8, "r²SCAN-D4": 7.73, "B2GP-PLYP-D3(BJ)": 7.75, "CCSD(T)": 7.8}, "Hartree–Fock_orbitals_[binding_eV,kinetic_eV,electrons]": [[9.1, 29.5, 1, "moved to the ionisation energy"], [11.6, 51.9, 2], [11.8, 49.0, 2], [12.5, 41.2, 1], [12.5, 47.8, 2], [12.9, 38.9, 1], [13.6, 42.4, 1], [14.2, 39.1, 1], [15.1, 29.7, 2], [15.3, 25.4, 2], [16.2, 38.4, 4], [16.7, 36.1, 3], [17.1, 36.7, 3], [18.8, 36.0, 1], [19.5, 34.3, 1], [24.7, 40.9, 4], [25.9, 32.0, 2], [35.8, 69.1, 3], [36.3, 67.6, 1], [306.3, 436.0, 6], [558.9, 794.4, 4]], "BEB_cross_section_Å²": {"8 eV": 0.0167, "10 eV": 0.27, "12 eV": 0.538, "15 eV": 1.59, "20 eV": 4.45, "30 eV": 9.13, "50 eV": 13.3, "70 eV": 14.3, "100 eV": 14.2, "200 eV": 11.5, "500 eV": 6.84, "1000 eV": 4.17}, "its_peak": {"eV": 80, "Å²": 14.4}, "BEB_rate_coefficient_for_Maxwellian_electrons_m³_per_s": {"kT = 2 eV": {"value": 3.8e-16, "with_the_methods'_highest_and_lowest_ionisation_energies": [3.8e-16, 4e-16]}, "kT = 3 eV": {"value": 2.6e-15, "with_the_methods'_highest_and_lowest_ionisation_energies": [2.6e-15, 2.7e-15]}, "kT = 5 eV": {"value": 1.7e-14, "with_the_methods'_highest_and_lowest_ionisation_energies": [1.7e-14, 1.7e-14]}, "kT = 10 eV": {"value": 9.1e-14, "with_the_methods'_highest_and_lowest_ionisation_energies": [9.1e-14, 9.2e-14]}}, "on_G₀W₀'s_levels": {"G₀W₀_levels_[binding_eV,kinetic_eV,electrons,make-up]": [[8.1, 33.8, 1, "37% Ge 4p, 26% O 2p"], [10.3, 58.0, 2, "75% O 2p"], [10.6, 53.2, 1, "70% O 2p"], [10.9, 50.5, 2, "62% O 2p"], [11.2, 51.6, 1, "61% O 2p"], [11.6, 40.6, 1, "39% O 2p, 29% C 2p"], [11.9, 39.4, 1, "34% C 2p, 33% O 2p"], [12.6, 43.1, 1, "34% C 2p, 32% O 2p"], [13.1, 42.1, 1, "35% C 2p, 29% O 2p"], [14.3, 31.6, 2, "53% C 2p, 34% H 1s"], [14.5, 25.7, 2, "58% C 2p, 35% H 1s"], [15.0, 35.6, 4, "48% C 2p, 25% O 2p"], [15.5, 33.6, 4, "45% C 2p, 26% O 2p"], [15.8, 39.7, 2, "40% O 2p, 35% C 2p"], [17.5, 35.1, 2, "34% O 2p, 26% C 2p"], [22.0, 42.5, 4, "39% C 2s, 33% H 1s"], [22.9, 32.4, 2, "46% C 2s, 32% H 1s"], [30.3, 69.3, 3, "65% O 2s"], [30.8, 67.0, 1, "64% O 2s"], [280.3, 435.6, 6, "99% C 1s", "DFT's"], [522.6, 793.8, 4, "100% O 1s", "DFT's"]], "BEB_cross_section_Å²": {"10 eV": 0.2, "12 eV": 0.74, "15 eV": 2.17, "20 eV": 5.73, "30 eV": 11.0, "50 eV": 15.4, "70 eV": 16.4, "100 eV": 16.1, "200 eV": 12.9, "500 eV": 7.6, "1000 eV": 4.62}, "its_peak": {"eV": 76, "Å²": 16.4}, "BEB_rate_coefficient_for_Maxwellian_electrons_m³_per_s": {"kT = 2 eV": 4.4e-16, "kT = 3 eV": 3.3e-15, "kT = 5 eV": 2.1e-14, "kT = 10 eV": 1.1e-13}, "agreement": "Its first level, at 8.13 eV, is 3% above ωB97M-V's vertical ionisation energy. Its peak is 14% above that on Hartree–Fock's levels, and its rate at kT = 3 eV is 25% above theirs."}, "in_ωB97M-V": {"dipole_moment_D": 0.99, "mean_polarisability_Å³": 12.2}, "atoms_in_ωB97X-D3(BJ)_Å": "Ge 0.000 0.000 0.000; C -0.414 1.242 1.447; H 0.022 0.875 2.386; H -1.501 1.357 1.559; H 0.035 2.212 1.185; C -0.567 0.215 -2.757; O -0.407 0.868 -1.513; H 0.376 -0.232 -3.119; H -1.331 -0.583 -2.713; H -0.897 0.962 -3.497; C 2.529 -0.551 -1.061; O 1.776 -0.197 0.083; H 2.199 -1.512 -1.495; H 3.583 -0.658 -0.761; H 2.467 0.226 -1.844", "run_times": ["ωB97X-D3(BJ) relaxations of a neutral species, with its vibrations, and its single points in four functionals and with spin–orbit coupling, and its ions at that structure, its Hartree–Fock orbitals and its dipole in small fields, in PySCF (15 atoms): 788 s on 8 vCPUs (AMD EPYC).", "ωB97X-D3(BJ) single points of a neutral and its cation, with the neutral's Hartree–Fock orbitals and G0W0 levels, in PySCF (15 atoms): 197 s on 4 vCPUs (Intel Xeon)."]}